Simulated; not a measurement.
{"formula": "MgHfAu4", "space_group": "C2/m", "property": "Bader charges", "method": {"name": "r²SCAN, with Bader's analysis of the density", "program": "our DFT code", "known_error": "In our tests on over 100 crystals, our DFT code's and VASP's mean charges of an element differed by 0.01 e in the median, and by about 0.3 e at most, in perchlorates, where our DFT code's match a calculation with all the electrons."}, "notes": ["A Bader charge is not an oxidation state: in a salt it's usually smaller, and in an alloy it also counts how the atoms share the space.", "Our own script averages the atoms' charges, and gives any maximum of the density on a bond between two like atoms of a non-metal or metalloid to those atoms.", "Electrons between the atoms, as in an electride, count as an atom's unless the density has a maximum there.", "The values leave out spin–orbit coupling."], "structure": {"cell": {"a": 9.398, "b": 3.503, "c": 7.045, "beta": 111.59}, "sites": [["Mg", "2a", 0, 0, 0], ["Hf", "2c", 0, 0, 0.5], ["Au", "4i", 0.3366, 0, 0.6676], ["Au", "4i", 0.3374, 0, 0.169]], "relaxed_in": "r²SCAN", "starting_structure": "a calculated one from the Alexandria database"}, "values": {"mean_charges_e": {"Mg": 1.65, "Hf": 1.92, "Au": -0.89}, "mean_basin_volumes_Å3": {"Mg": 5.6, "Hf": 12.7, "Au": 22.4}}, "ground_state": {"method": "r²SCAN", "program": "our DFT code", "energy_above_hull_meV_per_atom": 0, "magnetic_order": "none"}, "run_times": {"this_property": ["Our DFT code, r²SCAN single point with Bader charges (6 atoms, 945 k-points): 47 s on 4 vCPUs (AMD EPYC)."]}}